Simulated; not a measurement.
{"formula": "CaGa2As2", "space_group": "P6_3/mmc", "property": "point defect", "of": {"defect": "Te on As's site"}, "method": {"name": "DD-RSH-CAM supercell at one k-point, with the atoms held where r²SCAN left them after a search in PBEsol, and corrected for its size", "program": "VASP 6.6.1, with our DFT code for the band gap and the permittivities, and pydefect 0.10.1 for the correction", "known_error": "Seventeen donors' levels were 0.19 eV from measured ones on average, but the six deeper than 0.1 eV were 0.4 off and the worst 1.7."}, "notes": ["Only the nearest neighbours are listed, so longer bonds may be left out.", "A shallow level's depth isn't the hybrid's own, since the model takes its mass and permittivity from the study in r²SCAN."], "caution": "Some of these results are doubtful; see the notes after them.", "values": {"host_band_gap_eV": 0.49, "stable_charges": [1, 0], "transition_levels": [{"charges": "+1/0", "above_valence_band_eV": 0.48, "below_conduction_band_eV": 0.01, "kind": "shallow donor"}]}, "structure": {"cell": {"a": 3.975, "c": 16.729}, "sites": [["Ca", "2a", 0, 0, 0], ["Ga", "4f", "1/3", "2/3", 0.1769], ["As", "4f", "1/3", "2/3", 0.6153]], "relaxed_in": "r²SCAN", "starting_structure": "a guess, made by putting other elements into another crystal's structure, and relaxing or resizing it with learned potentials"}, "ground_state": {"method": "r²SCAN", "program": "our DFT code", "energy_above_hull_meV_per_atom": 0, "magnetic_order": "none"}, "notes_on_the_results": {"notes": ["Those differ slightly, which adds to the error of any difference between the runs, and can by itself fail a check.", "Charges from +1 to −1 were calculated, in a supercell of 70 atoms whose images lie 10.5 Å apart. There, at one mean-value k-point, away from Γ, VASP relaxed twelve defect structures with PBEsol, and then, with r²SCAN, the best at each charge that the defect held. A relaxation stops, often at its first step in the second functional, once it is predicted to gain under 4 meV more in the first or 8 meV in the second, and that gain is counted. One that runs out of steps may have up to 50 meV left. The size correction (after Kumagai and Oba) uses a static permittivity of 16 to 20 by axis, from our DFT code's perturbation theory with r²SCAN. That functional gives this crystal a direct gap of only 0.44 eV, so the permittivity is a rough one, from a coarse k-mesh that avoids the points of high symmetry.", "VASP then ran DD-RSH-CAM on three of the defect's structures and on the perfect cell, with the atoms held. Those are the states that were stable in r²SCAN or might become so, and the hybrid hasn't tested any other charge. The valence-band top is the perfect cell's highest level, moved by r²SCAN's step from its k-point to the true top, and the gap of 0.5 eV is DD-RSH-CAM's by our DFT code. DD-RSH-CAM's share of exact exchange falls from 100% at short range to 8% at long range, which is the inverse of the crystal's electronic permittivity, and is half way between at 0.4 Å.", "As the Fermi level rises through the gap, the defect's charge goes from +1 to 0. (+1/0) is shallow: no deeper state of its electron was found, and a hydrogen-like model with a calculated band mass of 0.24 free-electron masses binds it by roughly 0.011 eV. No negative state was found to be stable in the gap (though the crossing (+1/−1) lies only 0.02 eV inside the conduction band).", "Counting from the valence-band top, the study from r²SCAN's energies, in HSE06's gap of 0.5 eV, has (+1/−1) at 0.43 eV. That puts (+1/−1) 0.05 eV below HSE06's conduction-band bottom.", "At a charge of +1, it has 3 Ga at 2.76 Å and 3 Ca at 3.18 Å, where As had 3 Ga at 2.52 Å and 3 Ca at 3.00 Å.", "The remaining notes are on the crystal's structure and ground state.", "In r²SCAN, a gap as narrow as this crystal's is often half the real one, or less."]}, "run_times": {"this_property": ["Our DFT code, r²SCAN DFPT permittivity and Born charges with their ground state (10 atoms, 300 k-points, further k-points of its own for the field's response): 73 s on 16 vCPUs (Intel Xeon).", "Our DFT code, RPA@r²SCAN dielectric matrix at one q-point with its ground state (10 atoms, 4 k-points, 955 empty bands, 150 eV screening cutoff): 21 s on 16 vCPUs (Intel Xeon).", "Our DFT code, DD-RSH-CAM single point (10 atoms, 98 k-points): 86 s on 16 vCPUs (Intel Xeon).", "Our DFT code, DD-RSH-CAM's screened stand-in single point with band energies, 2 runs (10 atoms, 98 k-points): 65 s (bands at 1 k-point) and 1.8 min (bands at 3 k-points) on 16 vCPUs (Intel Xeon).", "Our DFT code, r²SCAN single point (10 atoms, 72 k-points): 11 s on 4 vCPUs (Intel Xeon).", "Our DFT code, HSE06 single point with band energies, 2 runs (10 atoms, 98 k-points): 47 s (bands at 1 k-point) and 58 s (bands at 3 k-points) on 16 vCPUs (AMD EPYC).", "Our DFT code, r²SCAN single point with band energies (10 atoms, 128 k-points, bands at 4 k-points): 11 s on 4 vCPUs (Intel Xeon).", "Our DFT code, r²SCAN DFPT permittivity and Born charges with their ground state (10 atoms, 72 k-points): 87 s on 16 vCPUs (AMD EPYC).", "Our DFT code, r²SCAN DFPT Γ-point phonons with their ground state (10 atoms, 72 k-points): 12 min on 16 vCPUs (Intel Xeon).", "pydefect, finite-size charge corrections, 13 runs: 2 s each on 4 vCPUs, summing to 26 s.", "Its runs, timed or not, include those on the perfect crystal, and the semilocal search for the defect's structures."]}}